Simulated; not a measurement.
{"formula": "Rb3HgZn2F9", "space_group": "P-3m1", "property": "effective masses", "method": {"name": "r²SCAN without spin–orbit coupling or phonons, as the bare bands' conductivity masses, averaged over each edge's carriers at 300 K", "program": "The DFT code and BoltzTraP2 26.3.1", "known_error": "In our tests against HSE06 with spin–orbit coupling, r²SCAN's mean masses were 8% off for the electrons of 12 semiconductors and 13% off for the holes of nine, which were mostly too light."}, "notes": ["A carrier's mass is the harmonic mean over directions.", "The distance to the next band is the least at one k-point, among the states within 0.1 eV of the edge.", "Spin–orbit coupling on its heavy atoms can change the masses markedly.", "The remaining notes are on the crystal's structure and ground state.", "The gap of a halide in r²SCAN is typically 25 to 35% too narrow, by our tests."], "structure": {"cell": {"a": 5.98, "c": 7.387}, "sites": [["Rb", "1a", 0, 0, 0], ["Rb", "2d", "1/3", "2/3", 0.3326], ["Hg", "1b", 0, 0, 0.5], ["Zn", "2d", "1/3", "2/3", 0.8488], ["F", "3e", 0.5, 0, 0], ["F", "6i", 0.1768, 0.8232, 0.685]], "relaxed_in": "r²SCAN", "starting_structure": "a calculated one from the Alexandria database"}, "values": {"electron_mass_mₑ": 0.52, "electron_masses_by_direction_mₑ": {"in the ab plane": 0.5, "along c": 0.58}, "electron_density_of_states_mass_mₑ": 0.51, "effective_density_of_conduction_states_at_300_K_per_cm3": 9.2e+18, "conduction_bottom_at": "Γ", "distance_to_the_next_conduction_band_eV": 3.52, "hole_mass_mₑ": 1.2, "hole_density_of_states_mass_mₑ": 7.5, "effective_density_of_valence_states_at_300_K_per_cm3": 5.2e+20, "valence_top_at": "A", "distance_to_the_next_valence_band_eV": 0.0}, "ground_state": {"method": "r²SCAN", "program": "dft", "energy_above_hull_meV_per_atom": 2, "magnetic_order": "none"}, "notes_on_the_results": {"notes": ["Two bands meet at the valence top, to within 5 meV."]}, "run_times": {"this_property": ["r²SCAN single point with band energies (15 atoms, 48 k-points, bands at 38 k-points): 15 s on 4 vCPUs (Intel Xeon).", "r²SCAN single point with band energies, 5 runs (15 atoms, 48 k-points): from 12 s (bands at 257 k-points) to 18 s (bands at 320 k-points) on 16 vCPUs (Intel Xeon), summing to 72 s.", "BoltzTraP2, band interpolation and Boltzmann transport (15 atoms, 3 bands, 597 irreducible k-points): 15 s on 4 vCPUs (AMD EPYC).", "Together these used 21 vCPU-minutes."]}}